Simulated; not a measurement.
{"formula": "RbNH2SO3", "space_group": "Pbca", "property": "effective masses", "method": {"name": "r²SCAN without spin–orbit coupling or phonons, as the bare bands' conductivity masses, averaged over each edge's carriers at 300 K", "program": "The DFT code and BoltzTraP2 26.3.1", "known_error": "We have no test on bands as narrow as its holes', whose masses depend strongly on the functional, and whose real carriers often hop as small polarons, while in our tests the electrons' masses of 12 semiconductors were 8% off HSE06's."}, "notes": ["A carrier's mass is the harmonic mean over directions.", "The distance to the next band is the least at one k-point, among the states within 0.1 eV of the edge.", "Coordinates of k are in the reciprocal axes of the conventional cell.", "The remaining notes are on the crystal's structure and ground state.", "The gap in r²SCAN is typically 20 to 30% too narrow, by our tests."], "values": {"electron_mass_mₑ": 0.51, "electron_masses_by_direction_mₑ": {"along a": 0.51, "along b": 0.51, "along c": 0.52}, "electron_density_of_states_mass_mₑ": 0.51, "effective_density_of_conduction_states_at_300_K_per_cm3": 9.1e+18, "conduction_bottom_at": "Γ", "distance_to_the_next_conduction_band_eV": 0.6, "hole_mass_mₑ": 8.6, "hole_masses_by_direction_mₑ": {"along c": 7.2, "along a": 8.6, "along b": 11}, "hole_density_of_states_mass_mₑ": 9.7, "effective_density_of_valence_states_at_300_K_per_cm3": 7.6e+20, "valence_top_at": "near k = (0.42, 0, 0)", "distance_to_the_next_valence_band_eV": 0.0}, "structure": {"cell": {"a": 7.396, "b": 7.793, "c": 14.524}, "sites": [["Rb", "8c", 0.1294, 0.1433, 0.0831], ["N", "8c", -0.0003, 0.5083, 0.826], ["H", "8c", 0.0821, 0.5336, 0.226], ["H", "8c", 0.0835, 0.6034, 0.8024], ["S", "8c", 0.1243, 0.1552, 0.3624], ["O", "8c", 0.0067, 0.7117, 0.6145], ["O", "8c", 0.225, 0.0912, 0.4416], ["O", "8c", 0.2461, 0.207, 0.2869]], "relaxed_in": "r²SCAN", "starting_structure": "a measured one from the Crystallography Open Database"}, "ground_state": {"method": "r²SCAN", "program": "dft", "energy_above_hull_meV_per_atom": 64, "magnetic_order": "none"}, "run_times": {"this_property": ["r²SCAN single point with band energies, 7 runs (64 atoms, 18 k-points): from 13 s (bands at 1 k-point) to 2.7 min (bands at 121 k-points) on 16 vCPUs, summing to 9.8 min.", "BoltzTraP2, band interpolation and Boltzmann transport (64 atoms, 18 bands, 293 irreducible k-points): 12 s on 4 vCPUs (AMD EPYC).", "Together these used 2.6 vCPU-hours."]}}